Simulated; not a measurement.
{"formula": "Tl4ZrS4", "space_group": "P-1", "property": "Bader charges", "method": {"name": "r²SCAN+rVV10, with Bader's analysis of the density", "program": "our DFT code", "known_error": "In our tests on over 100 crystals, our DFT code's and VASP's mean charges of an element differed by 0.01 e in the median, and by about 0.3 e at most, in perchlorates, where our DFT code's match a calculation with all the electrons."}, "notes": ["Sites are numbered by element in the order of the structure's list, and are given only where an element's atoms differ by 0.05 e or more.", "A Bader charge is not an oxidation state: in a salt it's usually smaller, and in an alloy it also counts how the atoms share the space.", "Our own script averages the atoms' charges, and gives any maximum of the density on a bond between two like atoms of a non-metal or metalloid to those atoms.", "The values leave out spin–orbit coupling.", "The remaining notes are on the crystal's structure and ground state.", "The gap in r²SCAN+rVV10 is typically 20 to 30% too narrow, by our tests.", "With spin–orbit coupling a gap in r²SCAN+rVV10 is usually too narrow, so it needn't be nearer the real one than the gap without."], "caution": "The crystal's structure or ground state is in some doubt; see the notes after the results.", "structure": {"cell": {"a": 9.045, "b": 9.04, "c": 15.507, "alpha": 103.93, "beta": 105.12, "gamma": 90.19}, "sites": [["Tl", "2i", 0.051, 0.584, 0.801], ["Tl", "2i", 0.2209, 0.2236, 0.4005], ["Tl", "2i", 0.2238, 0.5882, 0.5978], ["Tl", "2i", 0.2274, 0.9497, 0.7962], ["Tl", "2i", 0.2288, 0.4006, 0.9935], ["Tl", "2i", 0.3808, 0.5945, 0.3926], ["Tl", "2i", 0.3924, 0.2048, 0.1941], ["Tl", "2i", 0.3946, 0.7798, 0.999], ["Tl", "2i", 0.4149, 0.9616, 0.5998], ["Tl", "2i", 0.4194, 0.4028, 0.8], ["Zr", "1a", 0, 0, 0], ["Zr", "2i", 0.0172, 0.1829, 0.5996], ["Zr", "2i", 0.1745, 0.8072, 0.1994], ["S", "2i", 0.0605, 0.5485, 0.4031], ["S", "2i", 0.0672, 0.8934, 0.5791], ["S", "2i", 0.071, 0.7304, 0.0201], ["S", "2i", 0.0891, 0.0821, 0.1792], ["S", "2i", 0.0979, 0.2375, 0.7778], ["S", "2i", 0.2386, 0.5347, 0.1958], ["S", "2i", 0.2538, 0.886, 0.3787], ["S", "2i", 0.275, 0.0718, 0.9977], ["S", "2i", 0.2903, 0.2522, 0.6041], ["S", "2i", 0.4438, 0.8788, 0.1962]], "relaxed_in": "r²SCAN+rVV10", "starting_structure": "a measured one from the Crystallography Open Database"}, "values": {"mean_charges_e": {"Tl": 0.55, "Zr": 2.19, "S": -1.1}, "charges_of_unlike_sites_e": {"Tl1": 0.56, "Tl2": 0.57, "Tl3": 0.54, "Tl4": 0.57, "Tl5": 0.57, "Tl6": 0.53, "Tl7": 0.53, "Tl8": 0.52, "Tl9": 0.57, "Tl10": 0.54, "S1": -1.06, "S2": -1.14, "S3": -1.14, "S4": -1.14, "S5": -1.14, "S6": -1.05, "S7": -1.14, "S8": -1.06, "S9": -1.05, "S10": -1.06}, "mean_basin_volumes_Å3": {"Tl": 29.7, "Zr": 12.8, "S": 26.4}}, "ground_state": {"method": "r²SCAN+rVV10", "program": "our DFT code", "energy_above_hull_meV_per_atom": 0, "magnetic_order": "none"}, "notes_on_the_results": {"notes": ["The remaining notes are on the crystal's structure and ground state.", "The ground state's band edges weren't searched for again with spin–orbit coupling, so its gap with that may be too wide."]}, "run_times": {"this_property": ["Our DFT code, r²SCAN+rVV10 single point with Bader charges (45 atoms, 40 k-points): 72 s on 16 vCPUs (AMD EPYC)."]}}